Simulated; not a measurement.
{"formula": "TlAg2TeBr8", "space_group": "P2/m", "property": "relaxed structure and formation energy", "method": {"name": "r²SCAN+rVV10", "program": "our DFT code"}, "notes": ["A learned potential took the relaxation's first steps, and DFT finished it. No distortion of lower symmetry was looked for, except any that an order of spins or orbitals brings, so the crystal may be unstable against one.", "The values with spin–orbit coupling rest on a further run, with no atom moved. All the others leave it out. In our tests on six compounds, our DFT code and VASP differed by 0.01 eV per atom on average in the coupling's effect on the formation energy.", "The hull is built from a list of measured and predicted phases of these elements, in the same method. Most of those were relaxed by a learned potential and then loosely by DFT, which in a few left the potential's cell as it was.", "In our tests the cohesive energies of 22 transition metals missed by 0.4 eV per atom on average, and a compound carries its elements' errors in proportion.", "Without spin–orbit coupling, which lowers free atoms of Tl, Pb, Bi and Po, the cohesive energy is too high.", "The states at the Fermi level are averaged over about 0.1 eV.", "A label such as Br1 counts that element's sites, in the structure's order.", "Our list of phases has no other structure of this formula, so none was compared."], "caution": "Some of these results are doubtful; see the notes after them.", "structure": {"cell": {"a": 6.417, "b": 8.546, "c": 6.752, "beta": 92.93}, "sites": [["Tl", "1a", 0, 0, 0], ["Ag", "2l", 0.5, 0.2482, 0.5], ["Te", "1b", 0, 0.5, 0], ["Br", "2m", 0.2899, 0, 0.3316], ["Br", "2n", 0.2579, 0.5, 0.3371], ["Br", "4o", 0.2442, 0.2787, 0.8329]], "relaxed_in": "r²SCAN+rVV10", "before_relaxation": {"source": "a calculated one from the Alexandria database", "space_group": "P-1", "cell": {"a": 6.746, "b": 6.935, "c": 8.842, "alpha": 94.84, "beta": 94.96, "gamma": 93.25}, "sites": [["Tl", "1a", 0, 0, 0], ["Ag", "2i", 0.4517, 0.4519, 0.7703], ["Te", "1b", 0, 0, 0.5], ["Br", "2i", 0.2007, 0.8041, 0.2825], ["Br", "2i", 0.2352, 0.8419, 0.721], ["Br", "2i", 0.2699, 0.3171, 0.5032], ["Br", "2i", 0.3053, 0.3262, 0.0263]]}}, "values": {"formation_energy_eV_per_atom": -0.437, "energy_above_hull_meV_per_atom": 63, "cohesive_energy_eV_per_atom": 2.36, "band_gap_eV": 0.0, "states_at_fermi_level_per_eV_per_atom": 0.16, "unenhanced_sommerfeld_coefficient_mJ_per_K2_per_mol_of_atoms": 0.37, "density_g_per_cm3": 5.33, "volume_Å3_per_atom": 30.82, "magnetic_order": "none", "formation_energy_with_spin_orbit_eV_per_atom": -0.421, "band_gap_with_spin_orbit_eV": 0.0, "states_at_fermi_level_with_spin_orbit_per_eV_per_atom": 0.16, "dimensions_of_bonding": 3, "is_polar": false, "nearest_neighbours_Å": {"Ag–Br": 2.73, "Te–Br": 2.74, "Tl–Br": 2.84}, "neighbours": {"Tl": "6 Br (2 at 2.84 and 4 at 3.10 Å) [TlBr₆ octahedron, angles 79 to 101°]", "Ag": "6 Br (2 at 2.73, 2 at 2.84 and 2 at 2.86 Å) [AgBr₆ octahedron, angles 78 to 100°]", "Te": "6 Br at 2.74 Å [TeBr₆ octahedron]", "Br1": "2 Ag at 2.73 Å and 1 Tl at 2.84 Å", "Br2": "1 Te at 2.74 Å and 2 Ag at 2.84 Å", "Br3": "1 Te at 2.74 Å, 1 Ag at 2.86 Å and 1 Tl at 3.10 Å"}, "lowest_mixture_of_other_formulas": [{"formula": "Ag5Br6", "space_group": "C2/m", "share_of_atoms": 0.367, "formation_energy_eV_per_atom": -0.418, "structure_is_from": "Alexandria"}, {"formula": "TeBr4", "space_group": "I4_1/amd", "share_of_atoms": 0.271, "formation_energy_eV_per_atom": -0.402, "structure_is_by_analogy": true}, {"formula": "Tl2TeBr6", "space_group": "P2_1/c", "share_of_atoms": 0.263, "formation_energy_eV_per_atom": -0.688, "structure_is_by_analogy": true}, {"formula": "TlBr3", "space_group": "C2/m", "share_of_atoms": 0.1, "formation_energy_eV_per_atom": -0.577, "structure_is_by_analogy": true}], "energy_above_that_mixture_meV_per_atom": 63}, "notes_on_the_results": {"notes": ["The crystal's relaxation moved far from the starting structure.", "The crystal's relaxation began in space group P-1 with 12 atoms in the primitive cell, and ended within 0.03 Å of the higher symmetry of space group P2/m.", "Through its 6 Br, Tl shares edges with 2 Te, and corners with 8 Ag. Through its 6 Br, Ag shares edges with 2 Ag, and corners with 4 Tl and 4 Te. Through its 6 Br, Te shares edges with 2 Tl, and corners with 8 Ag.", "The formation energy is relative to hcp Tl, fcc Ag, trigonal Te and solid Br₂.", "The Tl₂TeBr₆ in the mixture lies 5 meV per atom below a measured form, which is in space group P4/mnc (COD 1533512).", "No lower state came from starting with parallel or opposed spins.", "Its Fermi level lies about 0.5 eV below a gap of about 0.5 eV, with 1 hole between them for every 12 atoms.", "In our runs, under 1% of the halogen-rich crystals that began from a measured structure were metals without moments. So the real crystal may distort, split its valences or take moments, and have a gap, though HSE06 seldom opened one in such a metal's own structure."], "on_the_method": {"known_error": "On compounds with a large volume per atom in our tests, it missed measured formation enthalpies by 0.06 eV per atom and volumes by 1.7% on average. Its competing phases and elements may have used any of our builds. Put on one zero, their energies agreed within 0.13 meV per atom in nine of ten, but about one magnetic run in fifty ended in another state."}}, "run_times": {"relaxation_and_ground_state": ["The learned potential PET-MAD, first guess at the structure, which DFT may not use (12 atoms): 19 s on 4 vCPUs (AMD EPYC).", "Our DFT code, r²SCAN+rVV10 single point, 10 runs: from 8 s (12 atoms, 60 k-points, light settings) to 40 s (24 atoms, 32 k-points, spin-polarised, light settings) on 16 vCPUs (Intel Xeon), summing to 3.0 min.", "Our DFT code, r²SCAN+rVV10 relaxation, 3 runs (12 atoms): from 34 s (96 k-points, 6 steps) to 49 s (240 k-points, 5 steps) on 16 vCPUs (Intel Xeon), summing to 2.0 min.", "Our DFT code, r²SCAN+rVV10 single point with band energies (12 atoms, 126 k-points, bands at 324 k-points): 44 s on 16 vCPUs (Intel Xeon).", "Our DFT code, r²SCAN+rVV10 single point with density of states (12 atoms, 60 k-points, 480-point k-mesh for the density of states): 24 s on 16 vCPUs (Intel Xeon).", "Our DFT code, r²SCAN+rVV10+SOC single point with density of states (12 atoms, 60 k-points, 480-point k-mesh for the density of states): 95 s on 16 vCPUs (Intel Xeon).", "Together these used 2.1 vCPU-hours."]}}